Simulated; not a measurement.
{"formula": "Fr2NaVF6", "space_group": "C2/m", "property": "electric field gradients and quadrupole couplings", "method": {"name": "r²SCAN+U (U = 1 eV on V)", "program": "dft", "known_error": "In our tests on 74 crystals, none a known magnet or with a U, 83 quadrupole couplings lay typically 10% from the measured ones, but small ones can be far off, and in four salts with nearly degenerate d orbitals Fe's Mössbauer splittings were mostly 1.6 to 3 times too large."}, "notes": ["The gradients are for atoms at rest. Vzz is the tensor's principal value of largest size. A coupling is the size of eQVzz/h, for the isotope's tabulated quadrupole moment Q (Stone, IAEA, INDC(NDS)-0833, 2021). A site's number counts its element's sites in the structure's order.", "We haven't compared a gradient at Fr1 and Fr2 with measurement, so the known error doesn't cover it.", "The gradients are those of the magnetic state, whose order, uneven filling of the orbitals or slight distortion can give a site a gradient or an asymmetry that the structure's symmetry forbids. Where it makes a site's atoms differ, the largest is given. An NQR line leaves out the hyperfine field of that order, which would split it.", "The values leave out spin–orbit coupling.", "The remaining notes are on the crystal's structure and ground state.", "Nearly all the compounds of Fr from which the hull is built are copies of like elements' compounds, so a missing competing phase is likelier than usual.", "In our tests on five chlorides and bromides, the gap in r²SCAN with a U was up to 1.5 eV too narrow. We have tested no fluoride, whose gap may be several eV too narrow.", "r²SCAN+U can choose the wrong magnetic order, or give one to a crystal that really has none.", "With a U, an order of the d orbitals can distort a crystal far more than it really does."], "caution": "The crystal's structure or ground state is in some doubt; see the notes after the results.", "values": {"sites": {"Fr1": {"Vzz_1e21_V_per_m2": -1.82, "asymmetry": 0.33}, "Fr2": {"Vzz_1e21_V_per_m2": 6.12, "asymmetry": 0.26}, "Na": {"Vzz_1e21_V_per_m2": -0.024, "asymmetry": 0.47, "Vzz_axis": "towards a neighbouring F", "isotope": "23Na", "quadrupole_coupling_size_MHz": 0.061, "highest_NQR_line_MHz": 0.032}, "V1": {"Vzz_1e21_V_per_m2": 8.32, "asymmetry": 0.02, "isotope": "51V", "quadrupole_coupling_size_MHz": 10.5, "highest_NQR_line_MHz": 2.24}, "V2": {"Vzz_1e21_V_per_m2": 8.23, "asymmetry": 0.73, "isotope": "51V", "quadrupole_coupling_size_MHz": 10.4, "highest_NQR_line_MHz": 2.09}, "F1": {"Vzz_1e21_V_per_m2": 6.25, "asymmetry": 0.32}, "F2": {"Vzz_1e21_V_per_m2": 5.6, "asymmetry": 0.41}, "F3": {"Vzz_1e21_V_per_m2": 6.24, "asymmetry": 0.3}, "F4": {"Vzz_1e21_V_per_m2": 5.35, "asymmetry": 0.27}}}, "structure": {"cell": {"a": 11.055, "b": 6.356, "c": 10.873, "beta": 109.95}, "sites": [["Fr", "4i", 0.127, 0, 0.3831], ["Fr", "4i", 0.2836, 0, 0.8469], ["Na", "4i", 0.4031, 0, 0.2093], ["V", "2a", 0, 0, 0], ["V", "2d", 0, 0.5, 0.5], ["F", "4i", 0.1831, 0, 0.109], ["F", "4i", 0.3984, 0, 0.6168], ["F", "8j", 0.0379, 0.2206, 0.8921], ["F", "8j", 0.1087, 0.2897, 0.6157]], "relaxed_in": "r²SCAN+U (U = 1 eV on V)", "starting_structure": "a guess, made by putting other elements into another crystal's structure, with its cell estimated from like compounds, by learned potentials and a fit to DFT's volumes"}, "ground_state": {"method": "r²SCAN+U", "program": "dft", "energy_above_hull_meV_per_atom": 0, "magnetic_order": "ferromagnetic", "kind_of_order_is_decided_in_this_method": false}, "notes_on_the_results": {"notes": ["The remaining notes are on the crystal's structure and ground state.", "The crystal's structure is within 0.1 Å of space group R-3m.", "The crystal's relaxation began in space group R-3m with 20 atoms in the primitive cell, and didn't keep that symmetry.", "The magnetic order is undecided, since the lowest states are too close to rank with confidence.", "The electrons with a U may settle in several states, and this is the lowest that a search found in this cell."]}, "run_times": {"this_property": ["r²SCAN+U single point with electric field gradients (20 atoms, 108 k-points, spin-polarised): 55 s on 16 vCPUs (Intel Xeon)."]}}